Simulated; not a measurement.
{"formula": "C10H26Cl2N6NiO8", "space_group": "P-1", "property": "magnetic ground state among collinear orders", "method": {"name": "r²SCAN+rVV10", "program": "dft", "known_error": "On insulators without a U in our tests, it told rightly whether a magnet has a net moment or is an antiferromagnet in 124 of 135, missed measured ordered moments by 0.4 μB on average, and gave an order to 9 of 22 that really have none. Its competing phases and elements may have used any of our builds. Put on one zero, their energies agreed within 0.13 meV per atom in nine of ten, but about one magnetic run in fifty ended in another state."}, "notes": ["The moments are spins alone, and a site's is that within a sphere whose radius is about 0.4 of its atom's shortest bond.", "Without a U, the gap in r²SCAN+rVV10 of a compound with moments on an open d shell can be several times too narrow."], "caution": "Some of these results are doubtful; see the notes after them.", "structure": {"cell": {"a": 7.427, "b": 7.403, "c": 10.11, "alpha": 103.79, "beta": 93.61, "gamma": 116.92}, "sites": [["N", "2i", 0.1183, 0.8514, 0.6105], ["N", "2i", 0.1214, 0.3291, 0.6023], ["N", "2i", 0.436, 0.8714, 0.6287], ["H", "2i", 0.0392, 0.4745, 0.7712], ["H", "2i", 0.1091, -0.001, 0.2488], ["H", "2i", 0.1341, 0.8651, 0.7836], ["H", "2i", 0.1486, 0.8356, 0.1392], ["H", "2i", 0.2378, 0.8397, 0.9186], ["H", "2i", 0.2785, 0.3974, 0.0719], ["H", "2i", 0.3069, 0.6365, 0.359], ["H", "2i", 0.3339, 0.2512, 0.6835], ["H", "2i", 0.3332, 0.4801, 0.7883], ["H", "2i", 0.386, 0.2628, 0.0238], ["H", "2i", 0.4451, 0.4931, 0.6383], ["H", "2i", 0.4779, 0.9777, 0.7248], ["H", "2i", 0.4546, 0.1583, 0.4109], ["Ni", "1a", 0, 0, 0], ["C", "2i", 0.0128, 0.6183, 0.3372], ["C", "2i", 0.0691, 0.2131, 0.4628], ["C", "2i", 0.2012, 0.6788, 0.4092], ["C", "2i", 0.2529, 0.8022, 0.5502], ["C", "2i", 0.3218, 0.3922, 0.6825], ["O", "2i", 0.0504, 0.8881, 0.1571], ["O", "2i", 0.1161, 0.8382, 0.8754], ["O", "2i", 0.1993, 0.1729, 0.4094], ["O", "2i", 0.2817, 0.2686, 0.0767], ["Cl", "2i", 0.3677, 0.732, 0.0742]], "relaxed_in": "r²SCAN+rVV10", "starting_structure": "a measured one from the Crystallography Open Database"}, "values": {"magnetic_order": "ferromagnetic", "kind_of_order_is_decided_in_this_method": false, "net_moment_μB_per_formula_unit": 2.0, "magnetisation_T": 0.049, "site_moments_μB": {"Ni": 1.69}, "list_of_orders": [{"order": "spins opposed in all of the Ni–Ni pairs at 7.40 Å, all at 7.43 Å and all at 10.11 Å", "energy_meV_per_magnetic_atom": -0.1}, {"order": "spins opposed in none of the Ni–Ni pairs at 7.40 Å, all at 7.43 Å and all at 10.11 Å", "energy_meV_per_magnetic_atom": -0.1}, {"order": "spins opposed in all of the Ni–Ni pairs at 7.40 Å, none at 7.43 Å and all at 10.11 Å", "energy_meV_per_magnetic_atom": -0.1}, {"order": "spins opposed in none of the Ni–Ni pairs at 7.40 Å, none at 7.43 Å and all at 10.11 Å", "energy_meV_per_magnetic_atom": 0.0}, {"order": "parallel spins", "energy_meV_per_magnetic_atom": 0}]}, "ground_state": {"method": "r²SCAN+rVV10", "program": "dft", "energy_above_hull_meV_per_atom": 104}, "notes_on_the_results": {"notes": ["By their coarse meshes of k-points, the list's energies can be several meV off.", "Its volume ends 6% smaller than in the measured structure from which it began. The calculation leaves out thermal and zero-point expansion.", "The magnetic order is undecided, since the lowest states are too close to rank with confidence. One of them has opposed spins and no net moment, and the values are for another. The spins lie 7.4 Å or more apart and hardly couple, so they would be paramagnetic at all but the lowest temperatures.", "This is the lowest state found from nine collinear starts. The list's distances and energies, per Ni, are from rougher runs with fewer k-points, on the structure relaxed from parallel spins. With the full k-points, and relaxed only where that promised a gain, the best other state lies within 0.1 meV per Ni of it. In the rougher runs, an opposed order at 0.0 meV per Ni has a gap in r²SCAN+rVV10 that is 0.07 eV wider than parallel spins'. The list leaves out further states, from 0.0 up.", "Removing the spin costs 2.1 eV with no atom moved, so that wasn't relaxed."]}}